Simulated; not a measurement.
{"formula": "Ca6Si2O", "space_group": "Fm-3m", "property": "infrared spectrum", "method": {"name": "r²SCAN, from the harmonic vibrations at Γ and the Born charges", "program": "dft", "known_error": "In our tests of r²SCAN on 200 measured infrared and Raman lines of 41 crystals, half of the frequencies were within 1.6% and nine in ten within 7%, soft ones worst, but no intensity was compared with a measurement."}, "notes": ["By symmetry, the optical modes are A1g + Eg + 2T2g, seen in Raman spectra alone; 3T1u, seen in infrared spectra alone; and T1g + T2u, seen in neither.", "Only a few kinds of bond are examined in naming a mode's motion, so it may also stretch others.", "The lines are at their harmonic, transverse frequencies, and a negative one is imaginary. Stability away from Γ wasn't calculated. Intensities are areas, averaged over directions and for a mole of the formula as it's written. A relative one has the largest as 100, and is null where symmetry forbids the line. Only the main shares of the kinetic energy are given."], "caution": "Some of these results are doubtful; see the notes after them.", "values": {"infrared_active_lines": 3, "strongest_line_cm-1": null, "as_calculated_for_the_unstable_structure": {"strongest_line_cm-1": 140, "its_intensity_km_per_mol": 5533, "total_intensity_km_per_mol": 8216, "highest_polar_longitudinal_frequency_cm-1": 386, "lines": [{"frequency_cm-1": -68, "symmetry": "T1g", "relative_intensity": null, "raman_active": false, "kinetic_energy": "Ca 100%"}, {"frequency_cm-1": 117, "symmetry": "T2u", "relative_intensity": null, "raman_active": false, "kinetic_energy": "Ca 100%"}, {"frequency_cm-1": 140, "symmetry": "T1u", "relative_intensity": 100, "raman_active": false, "kinetic_energy": "Si 78%, Ca 22%"}, {"frequency_cm-1": 165, "symmetry": "T2g", "relative_intensity": null, "raman_active": true, "kinetic_energy": "Si 81%, Ca 19%"}, {"frequency_cm-1": 183, "symmetry": "Eg", "relative_intensity": null, "raman_active": true, "kinetic_energy": "Ca 100%"}, {"frequency_cm-1": 210, "symmetry": "T2g", "relative_intensity": null, "raman_active": true, "kinetic_energy": "Ca 81%, Si 19%"}, {"frequency_cm-1": 259, "symmetry": "T1u", "relative_intensity": 3, "raman_active": false, "kinetic_energy": "Ca 91%"}, {"frequency_cm-1": 334, "symmetry": "A1g", "relative_intensity": null, "raman_active": true, "kinetic_energy": "Ca 100%"}, {"frequency_cm-1": 365, "symmetry": "T1u", "relative_intensity": 45, "raman_active": false, "kinetic_energy": "O 89%", "motion": "stretches Ca–O"}]}}, "structure": {"cell": {"a": 9.538}, "sites": [["Ca", "24e", 0.2462, 0, 0], ["Si", "8c", 0.25, 0.25, 0.25], ["O", "4a", 0, 0, 0]], "relaxed_in": "r²SCAN", "starting_structure": "a calculated one from the Alexandria database"}, "ground_state": {"method": "r²SCAN", "program": "dft", "energy_above_hull_meV_per_atom": 89, "magnetic_order": "none"}, "notes_on_the_results": {"notes": ["No line or strength counts as a value, since the structure is unstable.", "The Born charges, as means over directions and each element's atoms, are 2.01 for Ca, −4.12 for Si and −3.84 for O. A line's dipole needn't follow from the mean Born charges, since their principal values run from 1.01 to 2.51 for Ca. A flat surface's strongest phonon polariton, at which the permittivity is −1, lies at 385 cm⁻¹, and most of its motion is that of lines of higher frequency than the one at 140 cm⁻¹.", "An imaginary frequency means that in r²SCAN the crystal would distort along that vibration. Moving the atoms along the vibration at 68i cm⁻¹ would lower the space group to I4/m, R-3 or C2/m, or further, depending on how its components are combined.", "The remaining notes are on the crystal's structure and ground state.", "Another structure of this formula, one from Alexandria in space group P2_1/c, lies 22 meV per atom below the crystal.", "In r²SCAN, a gap as narrow as this crystal's is often half the real one, or less."]}, "run_times": {"this_property": ["r²SCAN DFPT Γ-point phonons, permittivity and Born charges with their ground state (9 atoms, 6×6×6 k-mesh, 14×14×14 k-mesh for the density and further k-points of its own for the field's response): 2.4 min on 16 vCPUs (Intel Xeon)."]}}